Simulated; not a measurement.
{"formula": "BiSbO3", "space_group": "Pnnm", "property": "relaxed structure and formation energy", "method": {"name": "r²SCAN+rVV10", "program": "dft", "known_error": "On layered crystals in our tests, it missed measured formation enthalpies by 0.08 eV per atom and volumes by 1.9% on average. Its competing phases and elements may have used one too. Put on one zero, their energies agreed within 0.13 meV per atom in nine of ten, but about one magnetic run in fifty ended in another state."}, "notes": ["The values with spin–orbit coupling rest on a further run, with no atom moved. All the others leave it out. In our tests on four compounds of Pb, formation energies lay 0.12 eV per atom below measured enthalpies on average without the coupling, and 0.03 below with it.", "The hull is built from a list of measured and predicted phases of these elements, in the same method. Most of those were relaxed by a learned potential and then loosely by DFT, which in a few left the potential's cell as it was.", "Without spin–orbit coupling, which lowers free atoms of Tl, Pb, Bi and Po, the cohesive energy is too high.", "A label such as O1 counts that element's sites, in the structure's order.", "The formation energy is relative to rhombohedral Bi, rhombohedral Sb and O₂ molecules.", "Without spin–orbit coupling, a wide gap in r²SCAN+rVV10 of an oxide of Bi is typically within about 10% of the measured edge of absorption.", "With spin–orbit coupling a gap in r²SCAN+rVV10 is usually too narrow, so it needn't be nearer the real one than the gap without."], "caution": "Some of these results are doubtful; see the notes after them.", "values": {"formation_energy_eV_per_atom": -1.347, "energy_above_hull_meV_per_atom": 89, "cohesive_energy_eV_per_atom": 4.12, "band_gap_eV": 3.18, "gap_is_direct": true, "least_direct_gap_eV": 3.18, "density_g_per_cm3": 7.19, "volume_Å3_per_atom": 17.5, "magnetic_order": "none", "formation_energy_with_spin_orbit_eV_per_atom": -1.259, "band_gap_with_spin_orbit_eV": 2.87, "least_direct_gap_with_spin_orbit_eV": 2.88, "dimensions_of_bonding": 2, "is_polar": false, "nearest_neighbours_Å": {"Sb–O": 1.93, "Bi–O": 2.08}, "neighbours": {"Bi": "4 O (1 at 2.08, 1 at 2.13 and 2 at 2.25 Å) [BiO₄, all to one side, with angles of 71, 95, 102 and 142°]", "Sb": "4 O (1 at 1.93, 1 at 2.00 and 2 at 2.21 Å) [SbO₄, all to one side, with angles of 75, 92, 93 and 149°]", "O1": "1 Sb at 1.93 Å and 1 Bi at 2.08 Å (Sb–O–Bi 139°)", "O2": "1 Sb at 2.00 Å and 2 Bi at 2.25 Å", "O3": "1 Bi at 2.13 Å and 2 Sb at 2.21 Å"}, "shortest_distances_of_other_pairs_Å": {"Bi–Sb": 3.45, "Bi–Bi": 3.79}, "lowest_mixture_of_other_formulas": [{"formula": "BiSbO4", "space_group": "C2/c", "share_of_atoms": 0.72, "formation_energy_eV_per_atom": -1.592, "structure_is_from": "the Materials Project"}, {"formula": "Sb2O3", "space_group": "Pccn", "share_of_atoms": 0.2, "formation_energy_eV_per_atom": -1.449, "structure_is_from": "the Materials Project"}, {"formula": "Bi", "share_of_atoms": 0.08}], "energy_above_that_mixture_meV_per_atom": 89}, "structure": {"cell": {"a": 5.78, "b": 14.2, "c": 4.263}, "sites": [["Bi", "4g", 0.237, 0.0923, 0], ["Sb", "4g", 0.1883, 0.3554, 0], ["O", "4g", 0.0896, 0.2257, 0], ["O", "4g", 0.1383, 0.5984, 0], ["O", "4g", 0.4032, 0.8751, 0]], "relaxed_in": "r²SCAN+rVV10", "before_relaxation": {"source": "a guess, made by putting other elements into another crystal's structure, and relaxing or resizing it with learned potentials", "space_group": "P2_1/c", "cell": {"a": 4.271, "b": 14.248, "c": 7.18, "beta": 123.05}, "sites": [["Bi", "4e", 0.2187, 0.0918, 0.2701], ["Sb", "4e", 0.3241, 0.1499, 0.8399], ["O", "4e", 0.0985, 0.6325, 0.569], ["O", "4e", 0.3923, 0.6008, 0.3472], ["O", "4e", 0.396, 0.2199, 0.4348]]}}, "notes_on_the_results": {"notes": ["DFT reaches this structure both by itself and after a learned potential has taken the relaxation's first steps. No distortion of lower symmetry was looked for, except any that an order of spins or orbitals brings, so the crystal may be unstable against one.", "The crystal's relaxation began in space group P2_1/c with 20 atoms in the primitive cell, and ended within 0.03 Å of the higher symmetry of space group Pnnm.", "Through its 4 O, Bi shares edges with 2 Sb, and corners with 2 Bi (Bi–O–Bi 142°) and 1 Sb. Through its 4 O, Sb shares edges with 2 Bi, and corners with 1 Bi and 2 Sb (Sb–O–Sb 149°).", "The strongest bonds, judged by their lengths, form layers, and the shortest contact between those is O–O at 3.22 Å.", "The Sb₂O₃ in the mixture lies 4 meV per atom below its usual form, which is in space group Fd-3m (COD 9007609).", "Learned potentials relaxed some other structures of this formula and put them higher, and DFT didn't calculate them, so one may still be lower.", "No moments survive from a start with parallel spins.", "The band gap is direct, at a point near k = (0.4, 0, 0.38). Here k is in the reciprocal axes of the conventional cell."]}, "run_times": {"relaxation_and_ground_state": ["The learned potential PET-MAD, first guess at the structure, which DFT may not use (20 atoms): 11 s on 4 vCPUs (Intel Xeon).", "r²SCAN+rVV10 single point, 2 runs (20 atoms, 24 k-points, spin-polarised): 10 to 14 s each on 16 vCPUs (AMD EPYC).", "r²SCAN+rVV10 single point (20 atoms, 18 k-points): 16 s on 4 vCPUs (AMD EPYC).", "r²SCAN+rVV10 relaxation, 5 runs (20 atoms): from 12 s (18 k-points, 6 steps) to 17 s (112 k-points, 2 steps) on 16 vCPUs (AMD EPYC), summing to 73 s.", "r²SCAN+rVV10 single point with band energies, 3 runs (20 atoms, 24 k-points): from 12 s (bands at 80 k-points) to 13 s (bands at 45 k-points) on 16 vCPUs (AMD EPYC), summing to 38 s.", "r²SCAN+rVV10+SOC single point with band energies, 2 runs (20 atoms, 18 k-points): 22 s (bands at 16 k-points) and 23 s (with a search for the band edges over many further k-points) on 16 vCPUs (AMD EPYC).", "Together these used 50 vCPU-minutes."]}}